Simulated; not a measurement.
{"formula": "KAl(CO3)(OH)2", "space_group": "Cmcm", "property": "Bader charges", "method": {"name": "r²SCAN, with Bader's analysis of the density", "program": "our DFT code", "known_error": "In our tests on over 100 crystals, our DFT code's and VASP's mean charges of an element differed by 0.01 e in the median, and by about 0.3 e at most, in perchlorates, where our DFT code's match a calculation with all the electrons."}, "notes": ["Sites are numbered by element in the order of the structure's list, and are given only where an element's atoms differ by 0.05 e or more.", "A Bader charge is not an oxidation state: in a salt it's usually smaller, and in an alloy it also counts how the atoms share the space.", "Our own script averages the atoms' charges, and gives any maximum of the density on a bond between two like atoms of a non-metal or metalloid to those atoms.", "The remaining notes are on the crystal's structure and ground state.", "The gap in r²SCAN is typically 20 to 30% too narrow, by our tests."], "values": {"mean_charges_e": {"K": 0.89, "Al": 2.6, "H": 0.63, "C": 2.35, "O": -1.42}, "charges_of_unlike_sites_e": {"O1": -1.33, "O2": -1.38, "O3": -1.5}, "mean_basin_volumes_Å3": {"K": 19.6, "Al": 3.2, "H": 1.8, "C": 3.2, "O": 15.2}}, "structure": {"cell": {"a": 6.272, "b": 11.956, "c": 5.641}, "sites": [["K", "4c", 0, 0.3419, 0.25], ["Al", "4a", 0, 0, 0], ["H", "8g", 0.2127, 0.5803, 0.25], ["C", "4c", 0, 0.788, 0.25], ["O", "4c", 0, 0.6819, 0.25], ["O", "8f", 0, 0.1584, 0.5505], ["O", "8g", 0.1998, 0.0131, 0.25]], "relaxed_in": "r²SCAN", "starting_structure": "a calculated one from the Materials Project"}, "ground_state": {"method": "r²SCAN", "program": "our DFT code", "energy_above_hull_meV_per_atom": 0, "magnetic_order": "none"}, "run_times": {"this_property": ["Our DFT code, r²SCAN single point with Bader charges (20 atoms, 200 k-points): 21 s on 4 vCPUs (AMD EPYC)."]}}